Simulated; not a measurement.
{"formula": "NaV5Te8", "space_group": "Cm", "property": "relaxed structure and formation energy", "method": {"name": "r²SCAN+rVV10", "program": "dft"}, "notes": ["DFT took every step of the relaxation. No distortion of lower symmetry was looked for, except any that an order of spins or orbitals brings, so the crystal may be unstable against one.", "The values with spin–orbit coupling rest on a further run, with no atom moved and the spins started along c. All the others leave it out.", "The hull is built from a list of measured and predicted phases of these elements, in the same method. Most of those were relaxed by a learned potential and then loosely by DFT, which in a few left the potential's cell as it was.", "In our tests the cohesive energies of 22 transition metals missed by 0.4 eV per atom on average, and a compound carries its elements' errors in proportion.", "A label such as V1 counts that element's sites, in the structure's order.", "The formation energy is relative to bcc Na, bcc V and trigonal Te.", "Our list of phases has no other structure of this formula, so none was compared.", "Its gap is called direct or indirect in the zone of the magnetic cell, which is twice as large as the crystal's primitive cell and folds its bands.", "r²SCAN+rVV10 can choose the wrong magnetic order, or give one to a crystal that really has none."], "caution": "Some of these results are doubtful; see the notes after them.", "values": {"formation_energy_eV_per_atom": -0.594, "energy_above_hull_meV_per_atom": 43, "cohesive_energy_eV_per_atom": 3.87, "band_gap_eV": 0.19, "gap_is_direct": false, "least_direct_gap_eV": 0.26, "density_g_per_cm3": 5.97, "volume_Å3_per_atom": 25.79, "magnetic_order": "antiferromagnetic", "kind_of_order_is_decided_in_this_method": true, "net_moment_μB_per_formula_unit": 0.0, "formation_energy_with_spin_orbit_eV_per_atom": -0.588, "band_gap_with_spin_orbit_eV": 0.0, "dimensions_of_bonding": 3, "is_polar": true, "nearest_neighbours_Å": {"V–Te": 2.6, "Na–Te": 3.38}, "neighbours": {"Na": "7 Te at 3.38 to 3.71 Å [1 more Te at 4.07 Å]", "V1 and V2": "6 Te at 2.63 to 2.84 Å and 1 V at 3.19 Å [VTe₆ octahedron, angles 81 to 99°]", "V3 and V4": "6 Te at 2.60 to 2.91 Å [VTe₆ octahedron, angles 79 to 102°]", "V5": "6 Te at 2.67 to 2.91 Å [VTe₆ octahedron, angles 78 to 101°]", "Te1": "4 V (1 at 2.69, 2 at 2.73 and 1 at 2.79 Å) and 1 Na at 3.71 Å", "Te2 and Te7": "5 V at 2.82 to 2.91 Å", "Te3": "3 V (1 at 2.63 and 2 at 2.72 Å)", "Te4 and Te6": "3 V at 2.60 to 2.76 Å and 2 Na at 3.39 to 3.52 Å", "Te5": "3 V (2 at 2.76 and 1 at 2.91 Å) and 2 Na at 3.38 Å", "Te8": "4 V (1 at 2.67, 2 at 2.70 and 1 at 2.84 Å)"}, "shortest_distances_of_other_pairs_Å": {"Na–Na": 3.94}, "lowest_mixture_of_other_formulas": [{"formula": "V3Te4", "space_group": "C2/m", "share_of_atoms": 0.625, "formation_energy_eV_per_atom": -0.595, "structure_is_from": "the Materials Project"}, {"formula": "VTe2", "space_group": "Pa-3", "share_of_atoms": 0.268, "formation_energy_eV_per_atom": -0.547, "structure_is_by_analogy": true}, {"formula": "Na2Te", "space_group": "Fm-3m", "share_of_atoms": 0.107, "formation_energy_eV_per_atom": -1.104, "structure_is_from": "the Materials Project"}], "energy_above_that_mixture_meV_per_atom": 43}, "structure": {"cell": {"a": 20.561, "b": 3.939, "c": 9.322, "beta": 106.99}, "sites": [["Na", "2a", 0, 0, 0], ["V", "2a", 0.1331, 0, 0.4754], ["V", "2a", 0.1809, 0, 0.8335], ["V", "2a", 0.4617, 0, 0.4986], ["V", "2a", 0.7588, 0, 0.1387], ["V", "2a", 0.8287, 0, 0.5159], ["Te", "2a", 0.0476, 0, 0.6455], ["Te", "2a", 0.2383, 0, 0.3385], ["Te", "2a", 0.3088, 0, 0.9988], ["Te", "2a", 0.397, 0, 0.7086], ["Te", "2a", 0.5513, 0, 0.3075], ["Te", "2a", 0.6313, 0, 0.9814], ["Te", "2a", 0.7184, 0, 0.6536], ["Te", "2a", 0.8975, 0, 0.3128]], "relaxed_in": "r²SCAN+rVV10", "before_relaxation": {"source": "a calculated one from the Alexandria database", "space_group": "Cm", "cell": {"a": 20.626, "b": 3.946, "c": 9.371, "beta": 106.14}, "sites": [["Na", "2a", 0, 0, 0], ["V", "2a", 0.1276, 0, 0.4715], ["V", "2a", 0.1758, 0, 0.8192], ["V", "2a", 0.4583, 0, 0.4883], ["V", "2a", 0.7552, 0, 0.1342], ["V", "2a", 0.8236, 0, 0.5011], ["Te", "2a", 0.0414, 0, 0.642], ["Te", "2a", 0.2326, 0, 0.3309], ["Te", "2a", 0.3027, 0, 0.9892], ["Te", "2a", 0.3884, 0, 0.6915], ["Te", "2a", 0.5491, 0, 0.3022], ["Te", "2a", 0.6286, 0, 0.9718], ["Te", "2a", 0.7133, 0, 0.6419], ["Te", "2a", 0.8941, 0, 0.3011]]}}, "notes_on_the_results": {"notes": ["Through its 7 Te, Na shares faces with 2 Na and 1 V, edges with 4 V, and corners with 11 V. Through its 6 Te, each V shares faces with 0 to 1 Na and 0 to 1 V, edges with 0 to 2 Na and 4 to 6 V, and corners with 2 to 3 Na and 4 to 6 V (V–Te–V 126 to 133°).", "Started from a learned potential's guess instead, DFT relaxes the crystal into another form, which isn't clearly lower.", "With spin–orbit coupling any gap is at most 0.05 eV.", "Calculated moments can open a gap as narrow as this crystal's in one that is really a metal, as r²SCAN's do in TaSe₂, though a real gap may also be wider."], "on_the_method": {"known_error": "On compounds with a large volume per atom in our tests, it missed measured formation enthalpies by 0.06 eV per atom and volumes by 1.7% on average. Its competing phases and elements may have used any of our builds. Put on one zero, their energies agreed within 0.13 meV per atom in nine of ten, but about one magnetic run in fifty ended in another state."}}, "run_times": {"relaxation_and_ground_state": ["The learned potential PET-OMat, first guess at the structure, which DFT may not use (14 atoms): 10 s on 4 vCPUs (Intel Xeon).", "r²SCAN+rVV10 single point, 2 runs (14 atoms, 24 k-points, spin-polarised): 27 to 57 s each on 4 vCPUs (Intel Xeon).", "r²SCAN+rVV10 single point, 102 runs: from 13 s (14 atoms, 150 k-points, spin-polarised, light settings) to 5.0 min (28 atoms, 160 k-points, spin-polarised) on 16 vCPUs, summing to 96 min.", "r²SCAN+rVV10 relaxation, 7 runs (spin-polarised): from 37 s (14 atoms, 60 k-points, 6 steps) to 3.8 min (28 atoms, 60 k-points, 8 steps) on 16 vCPUs (Intel Xeon), summing to 13 min.", "r²SCAN+rVV10 single point with band energies, 4 runs (28 atoms, spin-polarised): from 53 s (40 k-points, bands at 13 k-points) to 5.7 min (180 k-points, bands at 63 k-points) on 16 vCPUs (Intel Xeon), summing to 15 min.", "r²SCAN+rVV10+SOC single point with band energies (28 atoms, 40 k-points, bands at 13 k-points): 3.5 min on 16 vCPUs (Intel Xeon).", "Together these used 34 vCPU-hours."]}}